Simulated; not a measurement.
{"formula": "SrTiO3", "space_group": "Pm-3m", "property": "the optical frequencies, with the atoms that move in each", "method": {"name": "lattice dynamics at Γ, starting from the crystal as relaxed in r²SCAN+rVV10", "program": "our DFT code", "run_in": "r²SCAN+rVV10", "as_run": ["Our DFT code calculated the vibrations at Γ from displacements in r²SCAN+rVV10, for the relaxed crystal."], "in_general": "The harmonic frequencies at the zone centre of the primitive cell are calculated in the ground state's own method and magnetic order, for a metal or an insulator. They leave out the longitudinal shift, anharmonicity and the rest of the zone, so they can't show that a crystal is stable. Against 15 or more crystals' measurements, r²SCAN's and HSE06's highest frequency was typically 2 or 3% off, more if soft. Our DFT code gives the force constants, or VASP the forces on displaced atoms, from which our own scripts take them. The scripts impose the crystal's symmetry and the acoustic sum rule, and find the modes."}, "notes": ["Our DFT code calculated the vibrations at Γ from displacements in r²SCAN+rVV10, for the relaxed crystal."], "caution": "Some of these results are doubtful; see the notes after them.", "values": {"lowest_optical_vibration_at_Γ_in_cm⁻¹": -43, "highest_vibration_at_Γ_without_the_longitudinal_shift_in_cm⁻¹": 545}, "structure": {"cell": {"a": 3.897}, "sites": [["Sr", "1a", 0, 0, 0], ["Ti", "1b", 0.5, 0.5, 0.5], ["O", "3c", 0, 0.5, 0.5]], "relaxed_in": "r²SCAN+rVV10", "starting_structure": "a measured one from the Crystallography Open Database"}, "notes_on_the_results": {"notes": ["Optical vibrations at Γ in cm⁻¹, each with the element that has the largest share of its kinetic energy: 43i (×3, 69% O), 167 (×3, 49% Ti), 250 (×3, 100% O), 545 (×3, 100% O). In a polar crystal these are the transverse frequencies.", "The lowest frequency is too near zero to tell whether the crystal would distort, since for such a vibration a real one under 46 cm⁻¹ can't be told from an imaginary one.", "With an imaginary vibration, no element's frequency in step with its copies is given, nor the root mean square of all."], "on_the_method": {"caveats": ["The lowest frequency is too near zero to tell whether the crystal would distort, since for such a vibration a real one under 46 cm⁻¹ can't be told from an imaginary one."]}}, "run_times": {"this_calculation": ["Our DFT code, r²SCAN+rVV10 finite-difference Γ-point phonons with their ground state (5 atoms, 256 k-points): 37 s on 4 vCPUs (Intel Xeon)."]}}